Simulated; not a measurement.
{"formula": "Sc3Fe4Si4", "space_group": "Immm", "property": "plasma frequency and Fermi velocity", "method": {"name": "r²SCAN", "program": "The DFT code and BoltzTraP2 26.3.1", "known_error": "In our tests on 28 metals, its plasma frequencies missed the measured ones by 13% in the median and were mostly too high, most of all in the magnets Fe and FeSn, at 1.7 and 2.6 times the measured."}, "notes": ["BoltzTraP2 interpolated the bands from 553 irreducible k-points. The sums over the Fermi surface are at 300 K, without spin–orbit coupling, averaged over magnetic domains. The plasma frequency is Drude's, unscreened. All electrons are taken to have one mean free path λ, which isn't calculated. Correlations that make electrons heavier are left out.", "These are the figures of the magnetic order that is given, and can change much with that order.", "The remaining notes are on the crystal's structure and ground state.", "r²SCAN puts the magnetic metals Cr, Fe and Co too low in energy beside many of their compounds, so one that has been made can seem unstable, most of all where that element is among its competing phases.", "r²SCAN can give a metal moments that are too large, or that the real one lacks, and can choose the wrong order."], "caution": "The crystal's structure or ground state is in some doubt; see the notes after the results.", "values": {"plasma_frequency_eV": 1.93, "rms_fermi_velocity_1e5_m_per_s": 1.82, "resistivity_times_mean_free_path_1e-16_ohm_m2": 26.0, "lowest_plasma_frequency_eV": 1.71, "highest_plasma_frequency_eV": 2.29, "resistivity_times_mean_free_path_along_best_axis_1e-16_ohm_m2": 18.8, "resistivity_times_mean_free_path_along_worst_axis_1e-16_ohm_m2": 33.7}, "structure": {"cell": {"a": 3.945, "b": 6.543, "c": 12.701}, "sites": [["Sc", "2a", 0, 0, 0], ["Sc", "4j", 0.5, 0, 0.375], ["Fe", "8l", 0, 0.3169, 0.3236], ["Si", "4h", 0, 0.1899, 0.5], ["Si", "4i", 0, 0, 0.2238]], "relaxed_in": "r²SCAN", "starting_structure": "a calculated one from the Alexandria database"}, "ground_state": {"method": "r²SCAN", "program": "dft", "energy_above_hull_meV_per_atom": 21, "magnetic_order": "antiferromagnetic"}, "notes_on_the_results": {"notes": ["The plasma frequency is 2.29 eV along a, 1.72 along b and 1.71 along c, with a root mean square of 1.93. On their own k-mesh, these sums have 0.64 states per eV and atom at the Fermi level.", "The resistivity times λ is 18.8 × 10⁻¹⁶ Ω m² along a, 31.0 along b and 33.7 along c, with a harmonic mean of 26.0.", "The remaining notes are on the crystal's structure and ground state.", "In its magnetic order, a distortion shifts atoms by up to 0.02 Å, which is averaged out in the structure that is given."]}, "run_times": {"this_property": ["r²SCAN single point with band energies, 6 runs (22 atoms, 256 k-points, spin-polarised): from 38 s (bands at 78 k-points) to 2.7 min (bands at 320 k-points) on 16 vCPUs (AMD EPYC), summing to 9.7 min.", "BoltzTraP2, band interpolation and Boltzmann transport, 3 runs (22 atoms, 16 bands): from 6 s (78 irreducible k-points) to 7 s (553 irreducible k-points) on 4 vCPUs (AMD EPYC), summing to 19 s.", "Together these used 2.6 vCPU-hours."]}}